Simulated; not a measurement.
{"series": "Capture at the levels of Ga_Al–Zr_Al in wurtzite AlN", "what_changes": "the charge", "about": "These values are gathered from the members' own records, and the series may have further members that aren't given here. A pair of members is compared in the methods that have both. The methods disagree on it if two put it in opposite orders, each by more than any stated margin, and it's otherwise too close to tell if one is within that margin. Signs are counted likewise. A percentage is null where the mean size is within the margin. Agreement between methods doesn't show that they're right.", "quantities": [{"quantity": "the level above the valence band, in eV", "methods_and_checks": ["DFT, in supercells of 120 to 224 sites, with the screened hybrid HSE06, r²SCAN with 1/ε∞ of exact exchange (DD-r²SCAN), the middle-range hybrid HISS and plain r²SCAN. Each has its own band edges and its own curves, along the line between the two charges' minima. A small v is a vacancy. HSE06's levels passed their lab check, missing 55 measured ones, mostly in Si, Ge and GaN, by 0.13 eV on average (10% of the gap), while HISS's and r²SCAN's failed it. HSE06's differences within a host missed by 0.14 eV, nearly their own mean size, its only three in oxides were about 0.4 eV too shallow, and no gate oxide or silicon nitride was checked."], "members": [{"member": "(+1/0)", "HSE06": 4.61, "DD-r²SCAN": 5.12, "HISS": 5.08, "r²SCAN": 4.09}, {"member": "(0/-1)", "note": "Its own record has further notes.", "HSE06": 5.23, "DD-r²SCAN": 5.83, "HISS": 5.88, "r²SCAN": 4.59}], "agreement": {"margin": 0.03, "all methods": {"on_each_member's_sign": {"agree": 2, "disagree": 0}, "on_each_pair's_order": {"disagree": 0}}, "DD-r²SCAN against HSE06": {"on_each_member's_sign": {"agree": 2, "disagree": 0}, "on_each_pair's_order": {"disagree": 0}, "mean_difference": 0.555, "mean_absolute_difference_as_percent_of_the_mean_size": 11.3, "mean_absolute_difference_in_changes_between_members_as_percent_of_their_mean_size": 14.5}, "HISS against HSE06": {"on_each_member's_sign": {"agree": 2, "disagree": 0}, "on_each_pair's_order": {"disagree": 0}, "mean_difference": 0.56, "mean_absolute_difference_as_percent_of_the_mean_size": 11.4, "mean_absolute_difference_in_changes_between_members_as_percent_of_their_mean_size": 29.0}, "r²SCAN against HSE06": {"on_each_member's_sign": {"agree": 2, "disagree": 0}, "on_each_pair's_order": {"disagree": 0}, "mean_difference": -0.58, "mean_absolute_difference_as_percent_of_the_mean_size": 11.8, "mean_absolute_difference_in_changes_between_members_as_percent_of_their_mean_size": 19.4}}}, {"quantity": "the mean of the two charges' relaxation energies, in eV", "methods_and_checks": ["DFT, in supercells of 120 to 224 sites, with the screened hybrid HSE06, r²SCAN with 1/ε∞ of exact exchange (DD-r²SCAN), the middle-range hybrid HISS and plain r²SCAN. Each has its own band edges and its own curves, along the line between the two charges' minima. A small v is a vacancy. These missed their lab check: 20 in HSE06, mostly in GaN, were too large by 0.17 eV on average (53% of their mean), as an offset and not a factor, though changes within a host were good to 28%."], "members": [{"member": "(+1/0)", "HSE06": 0.79, "DD-r²SCAN": 0.84, "HISS": 0.86, "r²SCAN": 0.77}, {"member": "(0/-1)", "note": "Its own record has further notes.", "HSE06": 1.5, "DD-r²SCAN": 1.6, "HISS": 1.64, "r²SCAN": 1.46}], "agreement": {"margin": 0.03, "all methods": {"on_each_member's_sign": {"agree": 2, "disagree": 0}, "on_each_pair's_order": {"disagree": 0}}, "DD-r²SCAN against HSE06": {"on_each_member's_sign": {"agree": 2, "disagree": 0}, "on_each_pair's_order": {"disagree": 0}, "mean_difference": 0.075, "mean_absolute_difference_as_percent_of_the_mean_size": 6.6, "mean_absolute_difference_in_changes_between_members_as_percent_of_their_mean_size": 7.0}, "HISS against HSE06": {"on_each_member's_sign": {"agree": 2, "disagree": 0}, "on_each_pair's_order": {"disagree": 0}, "mean_difference": 0.105, "mean_absolute_difference_as_percent_of_the_mean_size": 9.2, "mean_absolute_difference_in_changes_between_members_as_percent_of_their_mean_size": 9.9}, "r²SCAN against HSE06": {"on_each_member's_sign": {"agree": 2, "disagree": 0}, "on_each_pair's_order": {"disagree": 0}, "mean_difference": -0.03, "mean_absolute_difference_as_percent_of_the_mean_size": 2.6, "mean_absolute_difference_in_changes_between_members_as_percent_of_their_mean_size": 2.8}}}, {"quantity": "the classical barrier to capturing an electron, in eV, where the level is in the gap and the curves give one under 2.5", "methods_and_checks": ["DFT, in supercells of 120 to 224 sites, with the screened hybrid HSE06, r²SCAN with 1/ε∞ of exact exchange (DD-r²SCAN), the middle-range hybrid HISS and plain r²SCAN. Each has its own band edges and its own curves, along the line between the two charges' minima. A small v is a vacancy. These missed their lab check: half of 16 in HSE06 were 0.12 to 2.3 eV where the measured activation energy is under 0.09, so a high one doesn't show that the real capture is slow."], "members": [{"member": "(+1/0)", "note": "HSE06's, DD-r²SCAN's, HISS's and r²SCAN's rest on an extended curve.", "HSE06": 0.02, "r²SCAN": 0.0}, {"member": "(0/-1)", "note": "Its own record has further notes."}]}]}